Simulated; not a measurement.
{"formula": "BaSrSn6", "space_group": "P-6m2", "property": "plasma frequency and Fermi velocity", "method": {"name": "r²SCAN", "program": "The DFT code and BoltzTraP2 26.3.1", "known_error": "In our tests on 28 metals, its plasma frequencies missed the measured ones by 13% in the median and were mostly too high, most of all in the magnets Fe and FeSn, at 1.7 and 2.6 times the measured."}, "notes": ["BoltzTraP2 interpolated the bands from 3175 irreducible k-points. The sums over the Fermi surface are at 300 K, without spin–orbit coupling. The plasma frequency is Drude's, unscreened. All electrons are taken to have one mean free path λ, which isn't calculated. Correlations that make electrons heavier are left out.", "The remaining notes are on the crystal's structure and ground state.", "r²SCAN puts grey tin, the reference for Sn, about 0.1 eV per atom too far below white tin, the metal (against the real difference in Mehl et al., arXiv:2010.07168). So a metal's formation energy can be about 0.1 eV too high for each Sn atom, as our fit to measured intermetallics also finds, with a wide scatter. That changes its energy above the hull only where elemental Sn is a competing phase."], "values": {"plasma_frequency_eV": 5.28, "rms_fermi_velocity_1e5_m_per_s": 9.61, "resistivity_times_mean_free_path_1e-16_ohm_m2": 18.4, "lowest_plasma_frequency_eV": 2.84, "highest_plasma_frequency_eV": 8.22, "resistivity_times_mean_free_path_along_best_axis_1e-16_ohm_m2": 8.28, "resistivity_times_mean_free_path_along_worst_axis_1e-16_ohm_m2": 47.4}, "structure": {"cell": {"a": 7.268, "c": 5.43}, "sites": [["Ba", "1a", 0, 0, 0], ["Sr", "1d", "1/3", "2/3", 0.5], ["Sn", "3j", 0.5243, 0.4757, 0], ["Sn", "3k", 0.8081, 0.1919, 0.5]], "relaxed_in": "r²SCAN", "starting_structure": "a calculated one from the Alexandria database"}, "ground_state": {"method": "r²SCAN", "program": "dft", "energy_above_hull_meV_per_atom": 56, "magnetic_order": "none"}, "notes_on_the_results": {"notes": ["The plasma frequency is 2.84 eV in the ab plane and 8.22 along c, with a root mean square of 5.28. On their own k-mesh, these sums have 0.36 states per eV and atom at the Fermi level.", "The resistivity times λ is 47.4 × 10⁻¹⁶ Ω m² in the ab plane and 8.28 along c, with a harmonic mean of 18.4."]}, "run_times": {"this_property": ["r²SCAN single point with band energies, 2 runs (8 atoms, 252 k-points): 37 s (bands at 40 k-points) and 53 s (bands at 84 k-points) on 4 vCPUs (Intel Xeon).", "r²SCAN single point with band energies, 10 runs (8 atoms, 252 k-points): from 12 s (bands at 320 k-points) to 46 s (bands at 1,588 k-points) on 16 vCPUs, summing to 4.1 min.", "BoltzTraP2, band interpolation and Boltzmann transport, 5 runs (8 atoms, 5 bands): from 7 s (40 irreducible k-points) to 15 s (1,170 irreducible k-points) on 4 vCPUs (Intel Xeon), summing to 48 s.", "BoltzTraP2, band interpolation and Boltzmann transport (8 atoms, 5 bands, 3,175 irreducible k-points): 66 s on 32 vCPUs (AMD EPYC).", "Together these used 1.8 vCPU-hours."]}}